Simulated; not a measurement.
{"step": "Hf(CH3)(NH3)Cp2* → Hf(CH3)Cp2* + NH3*", "abbreviations": {"Cp": "cyclopentadienyl, C5H5"}, "face": "HfN(100)", "about": "Part of a network of reactions for the thermal atomic layer deposition of HfN on itself. The slab was cut from the crystal at rev-vdW-DF2's lattice (a = 4.529 Å), and is 6.9 Å thick, with its lowest 50% of atoms held and Hf and N outermost. In rev-vdW-DF2 it had the lowest surface energy of 6 endings with the film's own formula, of 6 low-index faces that aren't polar, each in its smallest cell. In rev-vdW-DF2's tests of this slab with Cl, CO and an adatom, a finer k-mesh than the energies' moved an energy of adsorption by up to 0.02 eV (1.1%), a wider cell (where the site was the same) by 0.01 eV (0.6%), and more held layers by 0.07 eV (3.0%), where the percentages are of those energies' mean size. Its low work function can bring the program's warning of density in the vacuum, but 7.5 Å more vacuum moved the energies of NH₃, NH₂ and Br by at most 0.001 eV (0.1% of their binding). Vibrations are taken on a rigid slab, so by the reduced mass the stretch of a bond to one of its N, other than H's, can be a quarter or more too low.", "method": "Plane-wave PAW DFT in our DFT code. rev-vdW-DF2 made the structures and vibrations, from starts that learned potentials proposed, and r²SCAN+rVV10, optB88-vdW and RPBE are single points on those structures. optB88-vdW is close kin to rev-vdW-DF2, so their agreement shows little, and RPBE has no dispersion, so it binds large fragments too weakly. A star marks what is adsorbed. Each fragment is alone in its cell on a clean face, where a film that grows is crowded and rough. Energies are electronic, with no zero-point energy unless they say so. The slab is Hf60N60, with its lowest 60 atoms held, in a cell of 1.54 nm² by 27.5 Å, with a dipole correction. Its k-mesh is 2×2 shifted for structures and 3×3 shifted for energies, which are extrapolated from a Gaussian smearing of 0.2 eV. Each energy had a search for lower electronic states. rev-vdW-DF2's also tested for a magnet, and the other methods have spin only where it found one. Wavenumbers are with the slab held still, so by the reduced mass the stretch of a bond to one of its atoms is too low, by up to about half where that atom is much the lighter. Reactants and products are each at their lowest found, and apart, from runs that aren't among those timed here. Atoms count as bonded within 1.22 times the sum of their covalent radii plus 0.1 Å, and hollows of different stacking aren't told apart.", "search": "The learned potential PET-MAD began 18 scans and 40 guesses with the bonds half made, and refined the lowest, which it also tried at 24 other places. Another learned potential climbed from 32 copies of the lowest tops. DFT tried 3 of the lowest paths, and a lower one may exist. Moves between sites and conformers are taken to be faster than the step. One calculator jumped between all these structures, which is the likely cause of any warning on its trajectory's energy.", "known_errors": ["Against 15 barriers of small molecules on Ru, Rh, Ir and NiAl, derived from measurements (three are those of functionals that match molecular beams, one of them RPBE), the mean absolute error was 0.41 eV (46% of the mean size) in rev-vdW-DF2, 0.50 (55%) in r²SCAN+rVV10, 0.35 (39%) in optB88-vdW and 0.16 (18%) in RPBE. On average rev-vdW-DF2 put the 7 from the gas 0.56 eV (77%) too low, the 5 splittings on the surface 0.29 eV (31%) too low and the 3 recombinations 0.28 eV (22%) too high. In rev-vdW-DF2, 29 differences between them of over 0.2 eV (0.87 on average) were 58% off, and 86% had the right sign. So rev-vdW-DF2 missed our pass mark (0.2 eV and 25%, with differences under 50% off and 85% right in sign). RPBE met it. Trends between faces are barely tested. No measured case had a halogen, a precursor or a large ligand, or was on Mo or a silicide.", "In all 26 whole reactions that were checked against tabulated enthalpies (of metal halides, carbonyls and RuO₄), all four methods put the way from the gaseous precursor to the film too far uphill, by a mean 1.6 to 1.9 eV a molecule (47% to 57% of the mean size). Their spread doesn't show this error, and how it's shared among the steps is unknown.", "A random 162 steps were searched again on PET-MAD alone, about three times as hard and from another seed. In rev-vdW-DF2 its top was over 0.1 eV lower (about 14% of a typical barrier) in 24, and that much higher in 11. Only 10 of the lower ones were converged saddles that lead to the products, and those were at most 0.5 eV lower.", "As a test of the program alone, VASP made r²SCAN+rVV10 single points on the same structures for 1099 steps of smaller fragments without spin. Its barriers differed from our DFT code's by a mean 0.004 eV (0.6% of their mean size), and by at most 0.03."], "outcome": "The top is a saddle that was converged on DFT's forces, with a negative curvature along its mode. DFT relaxations from its two sides gave the structures before and after it. Those could stop at 0.05 eV/Å, so either may be a shelf and no true minimum.", "top_above_the_reactants_eV": {"r²SCAN+rVV10": 0.4, "optB88-vdW": 0.35, "RPBE": 0.5}, "reaction_energy_eV": {"r²SCAN+rVV10": -1.39, "optB88-vdW": -1.28, "RPBE": -0.49, "signs": "agree"}, "rates": {"about": "By transition-state theory, at kT/h over the highest in free energy of the top and the two sides, with no tunnelling, diffusion or count of equivalent paths. Where two fragments meet, a constant is per site, and is to be multiplied by both coverages. The adsorbate's atoms vibrate harmonically on a rigid slab, with imaginary modes and those under 50 cm⁻¹ raised to that, which understates the entropy of what is loosely bound.", "°C": [200, 300, 400], "forward": {"rev-vdW-DF2_zero_point_change_to_the_top_eV": 0.03, "rev-vdW-DF2_prefactor_over_the_top_at_300_°C_per_s": "2.7e+13", "log10_rate_constant_per_s": {"rev-vdW-DF2": [8.4, 9.3, 10.0], "r²SCAN+rVV10": [8.9, 9.7, 10.3], "optB88-vdW": [9.4, 10.1, 10.7], "RPBE": [7.8, 8.8, 9.5], "range": [1.6, 1.3, 1.2], "range_without_RPBE": [1.0, 0.8, 0.7]}}, "backward": {"rev-vdW-DF2_zero_point_change_to_the_top_eV": -0.03, "rev-vdW-DF2_prefactor_over_the_top_at_300_°C_per_s": "1.1e+13", "log10_rate_constant_per_s": {"rev-vdW-DF2": [-5.1, -1.9, 0.3], "r²SCAN+rVV10": [-5.6, -2.3, 0.0], "optB88-vdW": [-4.0, -1.0, 1.1], "RPBE": [2.8, 4.6, 5.9], "range": [8.4, 6.9, 5.9], "range_without_RPBE": [1.6, 1.3, 1.1]}}}, "in_rev-vdW-DF2": {"apart": {"Hf(CH3)(NH3)Cp2*": "C to 1 Hf (×3)", "Hf(CH3)Cp2*": "Hf to 4 Hf and 1 N; C to 1 Hf (×3); H to 1 Hf (×2)", "NH3*": "N to 1 Hf"}, "along_the_path": {"before": {"eV_against_the_top_on_the_structures_mesh": -0.15, "parting_Hf1–N26_Å": 2.4, "bonded": "Hf to 1 Hf; C to 1 Hf"}, "top": {"eV_against_the_top_on_the_structures_mesh": 0.0, "parting_Hf1–N26_Å": 2.91, "bonded": "Hf to 1 Hf; C to 1 Hf"}, "after": {"eV_against_the_top_on_the_structures_mesh": -1.17, "parting_Hf1–N26_Å": 4.41, "bonded": "Hf to 2 Hf; C to 1 Hf; N to 1 Hf"}}, "at_the_top": {"bonds_to_the_slab_Å": {"Hf1–Hf(s)": [3.47], "C2–Hf(s)": [2.81]}, "own_bonds_Å": {"Hf1–C2": 2.31, "Hf1–C6": 2.54, "Hf1–C8": 2.46, "C6–C8": 1.43, "Hf1–C10": 2.48, "C8–C10": 1.42, "Hf1–C12": 2.58, "C10–C12": 1.42, "Hf1–C14": 2.61, "C6–C14": 1.42, "C12–C14": 1.41, "Hf1–C16": 2.58, "Hf1–C18": 2.61, "C16–C18": 1.41, "Hf1–C20": 2.54, "C18–C20": 1.42, "Hf1–C22": 2.47, "C20–C22": 1.43, "Hf1–C24": 2.48, "C16–C24": 1.42, "C22–C24": 1.42}, "bader_charge_e": -0.33, "bader_charges_e": {"Hf1": 1.6, "C2": -0.46, "C6": -0.18, "C8": -0.17, "C10": -0.16, "C12": -0.12, "C14": -0.13, "C16": -0.12, "C18": -0.13, "C20": -0.18, "C22": -0.17, "C24": -0.16, "N26": -1.14}, "work_function_eV": {"clean": 2.87, "with_it": 2.71}, "d_band_centre_of_the_bonded_atoms_when_clean_eV": 1.44, "largest_move_of_a_slab_atom_Å": 0.16, "wavenumbers_cm-1": "162i 30 34 47 55 57 61 69 127 129 154 177 205 211 213 226 241 254 259 273 280 357 424 481 492 576 585 588 590 599 719 721 743 757 760 773 786 799 820 822 831 834 838 850 864 876 1001 1003 1007 1010 1032 1049 1057 1060 1061 1121 1121 1249 1251 1351 1354 1369 1371 1396 1424 1426 1428 1429 1441 1511 1553 2817 2906 2938 3070 3071 3082 3084 3134 3137 3143 3145 3155 3159 3241 3381 3409", "structure_Å": "Hf1 0.00 0.00 3.46; C2 -2.11 -0.53 2.69; H3 -2.50 0.33 2.11; H4 -2.05 -1.47 2.10; H5 -2.87 -0.72 3.47; C6 0.28 2.53 3.40; H7 0.88 3.03 2.64; C8 0.77 2.02 4.65; H9 1.80 2.03 4.99; C10 -0.35 1.53 5.38; H11 -0.33 1.12 6.38; C12 -1.52 1.75 4.60; H13 -2.53 1.46 4.86; C14 -1.12 2.36 3.38; H15 -1.79 2.62 2.56; C16 -0.52 -2.25 4.60; H17 -1.55 -2.47 4.88; C18 0.11 -2.61 3.39; H19 -0.36 -3.15 2.57; C20 1.43 -2.10 3.40; H21 2.19 -2.26 2.63; C22 1.63 -1.42 4.64; H23 2.55 -0.95 4.98; C24 0.42 -1.51 5.38; H25 0.25 -1.14 6.38; N26 2.72 0.68 2.66; H27 2.78 -0.17 2.09; H28 3.59 0.88 3.16; H29 2.38 1.47 2.10; Hf(s) 0.46 0.12 0.03; Hf(s) -2.63 -0.66 -0.07"}}, "notes": ["Whatever has over nine atoms other than H is in a wider cell than the rest. Each energy is taken against its own cell's clean slab."], "run_times": ["a search for a fragment's poses with the learned potential PET-MAD (149 atoms): 1,833 s on 16 vCPUs (Intel Xeon).", "a search for a step's saddles with the learned potential PET-MAD (149 atoms): 3,070 s on 16 vCPUs (Intel Xeon).", "rev-vdW-DF2 search for a saddle and its ends in our DFT code, with the learned potential PET-MAD choosing the steps, 2 runs (149 atoms): 1,691 to 10,210 s each on 16 vCPUs (AMD EPYC, Intel Xeon).", "rev-vdW-DF2 relaxation of a slab in our DFT code (120 atoms): 125 s on 16 vCPUs (AMD EPYC).", "a run of our DFT code that needed more memory, 2 runs (120 to 149 atoms): 345 to 414 s each on 16 vCPUs (AMD EPYC, Intel Xeon).", "rev-vdW-DF2 single point on a slab in our DFT code, with a search for lower electronic states, 2 runs (120 to 149 atoms): 704 to 1,102 s each on 32 vCPUs (Intel Xeon).", "r²SCAN+rVV10 single point on a slab in our DFT code, with a search for lower electronic states, 2 runs (120 to 149 atoms): 994 to 1,173 s each on 16 vCPUs (Intel Xeon).", "optB88-vdW single point on a slab in our DFT code, with a search for lower electronic states, 2 runs (120 to 149 atoms): 323 to 392 s each on 16 vCPUs (Intel Xeon).", "RPBE single point on a slab in our DFT code, with a search for lower electronic states, 2 runs (120 to 149 atoms): 221 to 226 s each on 16 vCPUs (Intel Xeon).", "rev-vdW-DF2 single point on a slab in our DFT code, with a search for lower electronic states (120 atoms): 122 s on 16 vCPUs (AMD EPYC).", "searches for saddles and their ends with a learned potential, and not DFT (149 atoms): 35 s on one shared H100.", "rev-vdW-DF2 force constants of an adsorbate by finite differences in our DFT code, 5 runs (149 atoms): 1,946 to 3,117 s each on 16 vCPUs (AMD EPYC, Intel Xeon)."]}